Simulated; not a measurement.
{"formula": "CaInSn", "space_group": "P2_1/c", "property": "relaxed structure and formation energy", "method": {"name": "r²SCAN", "program": "dft", "known_error": "On alloys and other crystals with few anions or none in our tests, it missed measured formation enthalpies by 0.05 eV per atom and volumes by 1.5% on average. Its competing phases and elements may have used any of our builds. Put on one zero, their energies agreed within 0.13 meV per atom in nine of ten, but about one magnetic run in fifty ended in another state."}, "notes": ["The values with spin–orbit coupling rest on a further run, with no atom moved. All the others leave it out.", "The hull is built from a list of measured and predicted phases of these elements, in the same method. Most of those were relaxed by a learned potential and then loosely by DFT, which in a few left the potential's cell as it was.", "The states at the Fermi level are averaged over about 0.1 eV.", "The formation energy is relative to fcc Ca, tetragonal In and grey Sn.", "r²SCAN puts grey tin, the reference for Sn, about 0.1 eV per atom too far below white tin, the metal (against the real difference in Mehl et al., arXiv:2010.07168). So a metal's formation energy can be about 0.1 eV too high for each Sn atom, as our fit to measured intermetallics also finds, with a wide scatter. That changes its energy above the hull only where elemental Sn is a competing phase."], "caution": "Some of these results are doubtful; see the notes after them.", "values": {"formation_energy_eV_per_atom": -0.496, "energy_above_hull_meV_per_atom": 76, "cohesive_energy_eV_per_atom": 3.08, "band_gap_eV": 0.0, "states_at_fermi_level_per_eV_per_atom": 0.19, "unenhanced_sommerfeld_coefficient_mJ_per_K2_per_mol_of_atoms": 0.45, "density_g_per_cm3": 5.2, "volume_Å3_per_atom": 29.11, "magnetic_order": "none", "formation_energy_with_spin_orbit_eV_per_atom": -0.499, "band_gap_with_spin_orbit_eV": 0.0, "states_at_fermi_level_with_spin_orbit_per_eV_per_atom": 0.2, "dimensions_of_bonding": 3, "is_polar": false, "nearest_neighbours_Å": {"In–Sn": 2.89, "Ca–Sn": 3.23}, "neighbours": {"Ca": "5 Sn (1 at 3.23, 3 at 3.35 and 1 at 3.70 Å) and 5 In at 3.30 to 3.61 Å", "In": "3 Sn (1 at 2.89, 1 at 2.96 and 1 at 2.98 Å), 1 In at 2.96 Å and 5 Ca at 3.30 to 3.61 Å", "Sn": "3 In (1 at 2.89, 1 at 2.96 and 1 at 2.98 Å) and 5 Ca (1 at 3.23, 3 at 3.35 and 1 at 3.70 Å)"}, "shortest_distances_of_other_pairs_Å": {"Sn–Sn": 3.96}, "lowest_mixture_of_other_formulas": [{"formula": "CaIn2", "space_group": "P6_3/mmc", "share_of_atoms": 0.5, "formation_energy_eV_per_atom": -0.594, "structure_is_from": "the Materials Project"}, {"formula": "CaSn2", "space_group": "R-3m", "share_of_atoms": 0.5, "formation_energy_eV_per_atom": -0.548, "structure_is_by_analogy": true}], "energy_above_that_mixture_meV_per_atom": 76}, "structure": {"cell": {"a": 6.265, "b": 7.865, "c": 7.902, "beta": 116.23}, "sites": [["Ca", "4e", 0.2379, 0.2033, 0.3812], ["In", "4e", 0.2277, 0.5874, 0.5451], ["Sn", "4e", 0.3095, 0.5736, 0.2037]], "relaxed_in": "r²SCAN", "before_relaxation": {"source": "a calculated one from the Alexandria database", "space_group": "P2_1/c", "cell": {"a": 6.297, "b": 6.722, "c": 8.684, "beta": 108.97}, "sites": [["Ca", "4e", 0.1819, 0.1138, 0.365], ["In", "4e", 0.1963, 0.6296, 0.5079], ["Sn", "4e", 0.3767, 0.5335, 0.2439]]}}, "notes_on_the_results": {"notes": ["DFT reaches this structure both by itself and after a learned potential has taken the relaxation's first steps. No distortion of lower symmetry was looked for, except any that an order of spins or orbitals brings, so the crystal may be unstable against one.", "The crystal's relaxation moved far from the starting structure.", "Another structure of this formula, one built by analogy with a form of CaGaSn, in space group P6_3/mmc, lies 59 meV per atom below the crystal. That structure has a formation energy of −0.555 eV per atom and 28.8 Å³ per atom, and is listed with 12 atoms in its primitive cell. On its own mesh of k-points, that structure's gap is zero in r²SCAN.", "No moments survive from a start with parallel spins.", "It has no gap, as the valence and conduction bands overlap, by at least 0.46 eV.", "With spin–orbit coupling it has no gap, as the valence and conduction bands overlap by at least 0.44 eV. Without it there is none, as they overlap by at least 0.46 eV. The two overlaps come from different k-points, so a change in them needn't all be the coupling's."]}, "run_times": {"relaxation_and_ground_state": ["The learned potential PET-MAD, first guess at the structure, which DFT may not use (12 atoms): 10 s on 4 vCPUs (AMD EPYC).", "r²SCAN single point, 3 runs (12 atoms): from 16 s (96 k-points, light settings) to 27 s (24 k-points, spin-polarised) on 4 vCPUs (Intel Xeon), summing to 65 s.", "r²SCAN single point, 2 runs (12 atoms): 16 s (96 k-points, spin-polarised, light settings) and 17 s (280 k-points) on 16 vCPUs (Intel Xeon).", "r²SCAN relaxation, 4 runs (12 atoms): from 4 s (48 k-points, 2 steps) to 28 s (120 k-points, 10 steps) on 16 vCPUs, summing to 69 s.", "r²SCAN single point with band energies, 3 runs (12 atoms, 150 k-points): from 13 s (bands at 27 k-points) to 17 s (bands at 220 k-points) on 16 vCPUs (Intel Xeon), summing to 44 s.", "r²SCAN single point with density of states (12 atoms, 60 k-points, 480-point k-mesh for the density of states): 9 s on 16 vCPUs (AMD EPYC).", "r²SCAN+SOC single point with density of states (12 atoms, 60 k-points, 480-point k-mesh for the density of states): 35 s on 16 vCPUs (AMD EPYC).", "r²SCAN+SOC single point with band energies (12 atoms, 60 k-points, bands at 15 k-points): 11 s on 16 vCPUs (AMD EPYC).", "Together these used 59 vCPU-minutes."]}}